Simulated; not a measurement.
{"formula": "Mg2CdSeS2", "space_group": "Cmc2_1", "property": "point defect", "of": {"defect": "S vacancy"}, "method": {"name": "HSE06 supercell at one k-point, with the atoms held where r²SCAN+rVV10 left them after a search in PBEsol, and corrected for its size", "program": "VASP 6.6.1, with our DFT code for the band gap and the permittivities, and pydefect 0.10.1 for the correction", "known_error": "Seven anion vacancies' levels were 0.5 eV from measured ones on average."}, "notes": ["Charges from +2 to 0 were calculated, in a supercell of 48 atoms whose images lie 9.7 Å apart. There, at one mean-value k-point, away from Γ, VASP relaxed seven defect structures with PBEsol, and then, with r²SCAN+rVV10, the best at each charge that the defect held. A relaxation stops, often at its first step in the second functional, once it is predicted to gain under 4 meV more in the first or 8 meV in the second, and that gain is counted. One that runs out of steps may have up to 50 meV left. The size correction (after Kumagai and Oba) uses a static permittivity of 7.0 to 7.7 by axis.", "Only the nearest neighbours are listed, so longer bonds may be left out.", "The remaining notes are on the crystal's structure and ground state.", "The gap in r²SCAN+rVV10 is typically 20 to 30% too narrow, by our tests."], "caution": "Some of these results are doubtful; see the notes after them.", "values": {"host_band_gap_eV": 3.44, "stable_charges": [2, 0], "further_charges_may_be_stable": true, "transition_levels": [{"charges": "+2/0", "above_valence_band_eV": 1.81, "below_conduction_band_eV": 1.63}]}, "structure": {"cell": {"a": 12.379, "b": 7.112, "c": 6.644}, "sites": [["Mg", "8b", 0.1739, 0.1601, 0], ["Cd", "4a", 0, 0.3201, 0.4829], ["Se", "4a", 0, 0.3205, 0.8823], ["S", "8b", 0.1735, 0.1604, 0.3684]], "relaxed_in": "r²SCAN+rVV10", "starting_structure": "a calculated one from the Alexandria database"}, "ground_state": {"method": "r²SCAN+rVV10", "program": "our DFT code", "energy_above_hull_meV_per_atom": 59, "magnetic_order": "none"}, "notes_on_the_results": {"notes": ["VASP then ran HSE06 on three of the defect's structures and on the perfect cell, with the atoms held. Those are the states that were stable in r²SCAN or might become so, and the hybrid hasn't tested any other charge. The valence-band top is the perfect cell's highest level, moved by r²SCAN's step from its k-point to the true top, and the gap of 3.4 eV is HSE06's by our DFT code.", "As the Fermi level rises through the gap, the defect's charge goes from +2 to 0. (+2/0) lies 1.81 eV above the valence-band top and 1.63 eV below the conduction-band bottom. It takes more than one electron at once (negative U), and there the charge +1 lies 0.26 eV higher. No negative state was found to be stable in the gap.", "Counting from the valence-band top, the study from r²SCAN+rVV10's energies, in the same gap, has (+2/0) at 1.66 eV.", "At a charge of +2, one Mg atom nearby moves 1.2 Å away from the site, and then has 3 S at 2.37 to 2.79 Å and 1 Se at 2.48 Å, while one other Mg atom moves 0.6 Å away from the site. At a charge of 0, its 3 nearest Mg (at first 2.44 Å away) move about 0.1 Å inwards, and its nearest Cd (at first 2.55 Å away) moves about 0.8 Å inwards.", "No run was made at a negative charge, since the search stops where PBEsol shows no level of the defect's own for more electrons, so such a state isn't ruled out.", "The study in r²SCAN has these doubts, which the hybrid hasn't tested. With the Fermi level at the valence-band top, Se on S's site and a distant vacancy of Se together cost 0.5 eV less, so there this vacancy may turn into such a pair.", "HSE06 often makes so wide a gap too narrow, by a few tenths of an eV or, in the widest, by over 2 eV, so levels may lie further from one edge or both than is given, and one just inside the true gap may be missed."]}, "run_times": {"this_property": ["Our DFT code, r²SCAN single point, 2 runs (12 atoms): 8 s (36 k-points) and 43 s (128 k-points) on 4 vCPUs.", "Our DFT code, r²SCAN single point with band energies, 3 runs (12 atoms): from 18 s (36 k-points, bands at 4 k-points) to 36 s (36 k-points, bands at 63 k-points) on 4 vCPUs (Intel Xeon), summing to 77 s.", "Our DFT code, HSE06 single point with band energies (12 atoms, 36 k-points, bands at 1 k-point): 70 s on 16 vCPUs (Intel Xeon).", "Our DFT code, r²SCAN DFPT Γ-point phonons, permittivity and Born charges with their ground state (12 atoms, 72 k-points, further k-points of its own for the field's response): 35 s on 16 vCPUs (AMD EPYC).", "pydefect, finite-size charge corrections, 8 runs: 2 to 3 s each on 4 vCPUs, summing to 20 s.", "Its runs, timed or not, include those on the perfect crystal, and the semilocal search for the defect's structures."]}}